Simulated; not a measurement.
{"formula": "Zr5In2Si2", "space_group": "Cmce", "property": "orbital make-up of the electronic states", "method": {"name": "r²SCAN, with Löwdin's projections of the states", "program": "our DFT code", "known_error": "In our tests on 61 crystals, our DFT code and VASP agreed within 0.05 eV on a centre and 1 point on a share nine times in ten, but another choice of orbitals often changes a share by 10 to 60% of itself, and typically moves a centre by 0.1 eV, or by 0.3 for an early metal's d and 0.7 for a metal's p."}, "notes": ["Our DFT code projects the states on free atoms' orbitals, made orthogonal by Löwdin's method, and our own script averages over energy, so counts and shares are approximate.", "A shell's centre is the mean energy of the middle 80% of its filled states, over all its element's atoms, and its marks are the means around their 10% and 90% points. Its count includes its share of the bonds, so a formally empty shell has one too.", "Energies are from the Fermi level, and states are counted down to −17 eV. A shell may have gaps between its marks, so its centre is a mean and needn't be a level. Weight in a distant band can pull a mark far out, and the centre too.", "Densities of states are of both spins, and are converged to about 5%, except beside narrow peaks and in dips. Those at the Fermi level are averaged over about 0.1 eV, so beside a steep edge they take in its tail.", "The rest of the states lies in shells that aren't named, such as most elements' outer s, or in no orbital, as between the atoms. Most metals' empty p shells aren't projected on, so their neighbours' counts and shares take in part of that weight.", "These states are calculated without spin–orbit coupling, which would split In 5p."], "structure": {"cell": {"a": 14.526, "b": 7.217, "c": 7.17}, "sites": [["Zr", "4a", 0, 0, 0], ["Zr", "16g", 0.1201, 0.1819, 0.3209], ["In", "8d", 0.2205, 0, 0], ["Si", "8f", 0, 0.1196, 0.6213]], "relaxed_in": "r²SCAN", "starting_structure": "a calculated one from the Alexandria database"}, "values": {"filled_shells": {"Zr 4d": {"electrons_per_atom": 3.1, "centre_eV": -1.78, "lower_mark_eV": -5.2, "upper_mark_eV": -0.3}, "In 5s": {"electrons_per_atom": 1.2, "centre_eV": -5.79, "lower_mark_eV": -7.1, "upper_mark_eV": -3.3}, "In 5p": {"electrons_per_atom": 2.3, "centre_eV": -2.0, "lower_mark_eV": -5.0, "upper_mark_eV": -0.6}, "Si 3p": {"electrons_per_atom": 2.9, "centre_eV": -3.11, "lower_mark_eV": -5.5, "upper_mark_eV": -1.6}}, "states_at_the_fermi_level_per_eV_per_atom": 0.54, "mean_states_per_eV_per_atom_in_ranges_from_the_fermi_level": {"−1.5 to 0 eV": 0.77, "−0.3 to 0 eV": 0.58, "0 to 0.3 eV": 0.64, "0 to 1.5 eV": 0.59}, "shares_at_the_fermi_level_percent": {"Zr 4d": 78, "In 5p": 12, "Si 3p": 2, "In 5s": 2, "the rest": 6}, "states_at_the_fermi_level_per_eV_per_atom_of_its_element": {"Zr 4d": 0.77, "In 5s": 0.042, "In 5p": 0.28, "Si 3p": 0.058}}, "ground_state": {"method": "r²SCAN", "program": "our DFT code", "energy_above_hull_meV_per_atom": 65, "magnetic_order": "none"}, "notes_on_the_results": {"notes": ["Within 1.5 eV of the Fermi level the density of states, per eV and atom and averaged over about 0.1 eV, is highest (0.99) at −1.35 eV. It stays above half of that from −2.58 to +0.58 eV, which reaches beyond those 1.5 eV. Within 1.5 eV of the Fermi level it is lowest (0.27) at +1.15 eV."]}, "run_times": {"this_property": ["Our DFT code, r²SCAN single point with density of states (18 atoms, 180 k-points, 900-point k-mesh for the density of states): 99 s on 16 vCPUs (Intel Xeon)."]}}